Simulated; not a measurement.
{"series": "CCCHO*, on the clean faces of conductors", "what_changes": "the face", "about": "These values are gathered from the members' own records, and the series may have further members that aren't given here. A pair of members is compared in the methods that have both. The methods disagree on it if two put it in opposite orders, each by more than any stated margin, and it's otherwise too close to tell if one is within that margin. Signs are counted likewise. A percentage is null where the mean size is within the margin. Agreement between methods doesn't show that they're right.", "quantities": [{"quantity": "the energy of 3 CH4(g) + H2O(g) → CCCHO* + 6.5 H2(g), in eV", "methods_and_checks": ["Plane-wave PAW DFT. rev-vdW-DF2 made the structures and vibrations, from starts that learned potentials proposed, and r²SCAN+rVV10, optB88-vdW and RPBE are single points on those structures. optB88-vdW is close kin to rev-vdW-DF2, so their agreement shows little, and RPBE has no dispersion, so it binds large fragments too weakly. A star marks what is adsorbed. Each fragment is alone in its cell on a clean face, where a film that grows is crowded and rough. Energies are electronic, with no zero-point energy unless they say so. Against 9 binding energies of H, O and small molecules on Ru, Rh and Ir, derived from measurements, the mean absolute error was 0.33 eV (29% of the mean size) in rev-vdW-DF2, 0.49 (43%) in r²SCAN+rVV10, 0.33 (29%) in optB88-vdW and 0.29 (25%) in RPBE. In rev-vdW-DF2, all of them were too strong. RPBE's error is mostly that of NH₃ and two alkanes, which it binds too weakly or not at all. In rev-vdW-DF2, 7 differences between them of over 0.2 eV (0.61 on average) were 25% off, and 100% had the right sign. So rev-vdW-DF2 missed our pass mark (0.2 eV and 25%, with differences under 50% off and 85% right in sign). Trends between faces are barely tested. No measured case had a halogen, a precursor or a large ligand, or was on Mo or a compound."], "members": [{"member": "Cu(111)", "rev-vdW-DF2": 5.93, "r²SCAN+rVV10": 6.21, "optB88-vdW": 5.81, "RPBE": 7.02}, {"member": "Ir(100)", "rev-vdW-DF2": 3.65, "r²SCAN+rVV10": 3.9, "optB88-vdW": 3.74, "RPBE": 5.05}, {"member": "Mo(110)", "rev-vdW-DF2": 2.25, "r²SCAN+rVV10": 2.56, "optB88-vdW": 2.26, "RPBE": 3.6}, {"member": "Mo(111)", "rev-vdW-DF2": 2.17, "r²SCAN+rVV10": 2.47, "optB88-vdW": 2.28, "RPBE": 3.63}, {"member": "Mo(321)", "rev-vdW-DF2": 1.9, "r²SCAN+rVV10": 2.27, "optB88-vdW": 1.97, "RPBE": 3.33}, {"member": "Rh(100)", "rev-vdW-DF2": 3.53, "r²SCAN+rVV10": 3.74, "optB88-vdW": 3.6, "RPBE": 4.96}, {"member": "Rh(211)", "rev-vdW-DF2": 3.63, "r²SCAN+rVV10": 3.94, "optB88-vdW": 3.7, "RPBE": 5.06}, {"member": "Ru(10-15)", "rev-vdW-DF2": 2.99, "r²SCAN+rVV10": 3.31, "optB88-vdW": 3.06, "RPBE": 4.27}], "agreement": {"margin": 0.05, "all methods but RPBE": {"on_each_member's_sign": {"agree": 8, "disagree": 0}, "on_each_pair's_order": {"agree": 26, "disagree": 0, "too_close_to_tell": 2}}, "all methods": {"on_each_member's_sign": {"agree": 8, "disagree": 0}, "on_each_pair's_order": {"agree": 26, "disagree": 0, "too_close_to_tell": 2}}, "r²SCAN+rVV10 against rev-vdW-DF2": {"on_each_member's_sign": {"agree": 8, "disagree": 0}, "on_each_pair's_order": {"agree": 27, "disagree": 0, "too_close_to_tell": 1}, "mean_difference": 0.294, "mean_absolute_difference_as_percent_of_the_mean_size": 9.0, "mean_absolute_difference_in_changes_between_members_as_percent_of_their_mean_size": 3.9}, "optB88-vdW against rev-vdW-DF2": {"on_each_member's_sign": {"agree": 8, "disagree": 0}, "on_each_pair's_order": {"agree": 26, "disagree": 0, "too_close_to_tell": 2}, "mean_difference": 0.0463, "mean_absolute_difference_as_percent_of_the_mean_size": 2.3, "mean_absolute_difference_in_changes_between_members_as_percent_of_their_mean_size": 5.0}, "RPBE against rev-vdW-DF2": {"on_each_member's_sign": {"agree": 8, "disagree": 0}, "on_each_pair's_order": {"agree": 26, "disagree": 0, "too_close_to_tell": 2}, "mean_difference": 1.36, "mean_absolute_difference_as_percent_of_the_mean_size": 41.7, "mean_absolute_difference_in_changes_between_members_as_percent_of_their_mean_size": 9.0}}}]}